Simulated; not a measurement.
{"material": "amorphous Si₃₅N₃₀C₂₀H₁₅ at 2.798 g/cm³", "family": "covalent amorphous films", "design": {"base": "Si", "second": "N", "second_percent": 30, "third": "C", "third_percent": 20, "fourth": "H", "fourth_percent": 15, "packing": 101}, "nominal_atomic_percent": {"C": 20.0, "H": 15.0, "N": 30.0, "Si": 35.0}, "method": "One cell of this glass, which learned potentials quenched from the melt and DFT then relaxed. One cell's values scatter about the glass's. Springs hindered gas molecules from forming while it was hot, and where there is Si they also hinder any O from bonding to C or H. The density is an input. So fast a quench leaves far more dangling bonds than a real film has, and the composition may really crystallise or unmix. VASP then calculated the cells in r²SCAN+rVV10 at one k-point, without spin. A cell counts as relaxed if no force is over 0.15 eV/Å. A learned potential proposes how the ions follow a strain or a field, and directions in which it slides are pinned. That can leave one cell's modulus a fifth too high. The moduli are Voigt's averages, an upper bound. Neighbours are counted within 0.4 Å of the sum of their covalent radii but not across four-membered rings, and their means are over the atoms other than hydrogen. The mean bond length averages each kind of bond's median, and leaves out bonds to hydrogen. The formation energy is from the elements' crystals and molecules, whose runs had their own cutoff and k-meshes, with no correction. The electrons' responses are plain r²SCAN's. The spectrum is of independent electrons on a finer mesh, with the empty bands raised by HSE06's shift. The index is at 633 nm, from ε∞ in a finite field, with that spectrum's dispersion. A defect's absorption can pull a cell's index below √ε∞.", "check_against_measurements": {"summary": "Against measurements on deposited films, at their measured densities, this method's mean error, and its root-mean-square error in a change, were: Young's modulus 15% high and 31% (9 cases, and 4 with no value); index 31% high and 76% (10 cases, and 7 with no value); dielectric constant κ 4% low and 23% (13 cases, and 1 with no value). Over amorphous materials of all sorts, they were 1% high and 2% for 50 bond lengths, and 1% high and 13% for 53 coordination numbers. The index did no better than predicting no change. No formation energy or thermal conductivity was compared.", "properties": {"Young's modulus": {"bar": "missed, with an error in a change of 31%, against a bar of 22% and 143% for predicting no change", "least_change_taken_as_resolved": "37%"}, "dielectric constant κ": {"bar": "missed, with an error in a change of 23%, against a bar of 15% and 40% for predicting no change", "least_change_taken_as_resolved": "27%"}, "mean bond length": {"bar": "missed, with an error in a change of 2.7% among films, against a bar of 2% and 22% for predicting no change", "least_change_taken_as_resolved": "4%"}, "mean coordination number": {"bar": "missed, with an error in a change of 13% (15% among films), against a bar of 10% and 69% for predicting no change", "least_change_taken_as_resolved": "17%"}}, "failed": {"refractive index": "an error in a change of 76%, against a bar of 3.5% and 18% for predicting no change"}}, "atoms_in_the_cell": {"C": 22, "H": 17, "N": 33, "Si": 39}, "density_g_per_cm3": 2.798, "youngs_modulus_gpa": 240.756, "mean_coordination": 3.628, "mean_bond_length_angstrom": 1.786, "formation_energy_ev_per_atom": -0.48, "pressure_gpa": -0.619, "bulk_modulus_gpa": 157.861, "shear_modulus_gpa": 96.626, "failures": [], "structure_from_the_learned_potential": {"cubic_cell_side_angstrom": 10.296, "positions_angstrom": {"C": [[3.591, 2.586, 0.51], [5.354, 10.142, 5.932], [9.162, 6.713, 0.537], [0.817, 6.569, 4.83], [7.71, 0.849, 3.827], [0.716, 8.79, 2.636], [7.804, 4.7, 4.9], [0.991, 8.495, 9.861], [5.973, 0.204, 0.204], [7.146, 4.982, 9.646], [2.346, 6.716, 4.48], [7.056, 5.427, 8.387], [4.83, 0.725, 7.087], [7.104, 3.721, 4.198], [4.09, 4.995, 9.333], [0.238, 1.795, 2.05], [5.147, 0.373, 1.475], [8.622, 9.529, 0.664], [8.538, 5.596, 5.393], [1.767, 1.385, 2.31], [8.61, 2.195, 9.467], [4.134, 5.548, 0.453]], "H": [[4.998, 5.283, 8.797], [3.174, 5.385, 0.941], [4.903, 5.101, 1.077], [7.007, 4.763, 7.527], [9.26, 5.108, 8.77], [8.007, 8.117, 9.022], [2.967, 3.393, 0.911], [8.3, 0.133, 1.18], [6.645, 0.738, 3.625], [6.273, 8.803, 3.183], [6.762, 0.952, 0.188], [1.166, 0.358, 4.632], [6.147, 0.371, 5.412], [7.04, 6.485, 8.139], [9.907, 0.936, 2.291], [8.127, 10.195, 4.159], [8.136, 1.079, 2.853]], "N": [[5.98, 8.946, 8.387], [2.25, 2.807, 5.324], [8.743, 7.91, 3.52], [0.073, 1.606, 6.894], [3.361, 0.116, 9.359], [7.498, 8.116, 6.186], [1.302, 5.893, 8.9], [6.547, 3.016, 1.32], [3.316, 9.706, 3.671], [0.468, 3.885, 0.013], [5.372, 8.325, 3.3], [1.236, 6.184, 1.691], [3.505, 7.58, 8.851], [3.221, 5.297, 6.781], [4.858, 5.506, 4.321], [2.035, 9.901, 7.314], [7.588, 2.017, 6.64], [4.329, 2.865, 3.278], [9.772, 7.107, 7.534], [6.124, 7.604, 0.363], [0.356, 4.295, 6.956], [4.979, 3.318, 6.04], [10.02, 9.153, 5.676], [2.999, 2.658, 7.956], [9.419, 9.927, 8.031], [3.39, 8.218, 1.255], [9.143, 4.291, 2.201], [5.76, 2.72, 8.772], [4.573, 7.734, 5.961], [6.769, 5.735, 2.188], [1.463, 3.993, 3.11], [9.71, 2.83, 4.666], [0.88, 0.998, 9.923]], "Si": [[2.584, 2.733, 3.516], [8.852, 1.549, 7.819], [4.391, 7.329, 0.125], [7.011, 8.899, 9.902], [4.397, 9.032, 4.809], [5.245, 3.823, 4.437], [7.262, 6.318, 0.609], [7.079, 3.133, 9.881], [3.741, 6.293, 5.46], [8.086, 2.256, 4.949], [1.59, 5.692, 3.3], [9.288, 8.246, 1.846], [7.411, 4.137, 2.362], [2.451, 8.956, 8.819], [1.699, 10.187, 3.331], [10.084, 9.899, 9.786], [3.308, 3.572, 6.503], [5.949, 6.569, 3.503], [10.173, 5.225, 1.083], [7.713, 7.191, 4.707], [5.87, 2.251, 7.106], [0.294, 4.524, 8.701], [1.665, 7.869, 1.343], [10.202, 3.247, 3.074], [3.113, 0.935, 7.694], [8.985, 8.512, 6.962], [10.183, 5.872, 6.279], [4.247, 9.334, 2.247], [0.576, 2.922, 5.93], [0.04, 7.051, 9.197], [10.143, 2.278, 0.223], [4.123, 3.206, 9.21], [0.035, 8.126, 4.256], [5.929, 8.574, 6.739], [0.45, 10.24, 6.781], [2.508, 1.104, 0.47], [2.924, 5.984, 8.375], [5.143, 0.04, 8.872], [4.983, 2.191, 1.739]]}}, "structure_relaxed_by_dft": {"cubic_cell_side_angstrom": 10.296, "positions_angstrom": {"C": [[3.59, 2.605, 0.52], [5.32, 10.141, 5.892], [9.173, 6.735, 0.55], [0.814, 6.56, 4.826], [7.703, 0.86, 3.798], [0.695, 8.793, 2.622], [7.798, 4.736, 4.895], [1.0, 8.475, 9.85], [5.939, 0.197, 0.219], [7.176, 4.968, 9.648], [2.364, 6.762, 4.487], [7.054, 5.418, 8.389], [4.808, 0.728, 7.052], [7.108, 3.737, 4.195], [4.114, 4.989, 9.321], [0.231, 1.813, 2.074], [5.078, 0.383, 1.467], [8.621, 9.538, 0.638], [8.546, 5.613, 5.398], [1.749, 1.419, 2.342], [8.632, 2.175, 9.463], [4.161, 5.526, 0.445]], "H": [[5.018, 5.292, 8.781], [3.196, 5.376, 0.936], [4.926, 5.073, 1.072], [6.991, 4.754, 7.527], [9.291, 5.162, 8.815], [8.03, 8.119, 8.959], [2.948, 3.427, 0.859], [8.321, 0.165, 1.135], [6.632, 0.758, 3.599], [6.239, 8.8, 3.219], [6.729, 0.949, 0.204], [1.114, 0.338, 4.642], [6.072, 0.383, 5.326], [7.02, 6.478, 8.14], [9.891, 0.96, 2.326], [8.111, 10.201, 4.142], [8.139, 1.098, 2.828]], "N": [[6.044, 9.022, 8.369], [2.25, 2.806, 5.334], [8.723, 7.909, 3.512], [0.087, 1.595, 6.887], [3.363, 0.102, 9.327], [7.498, 8.117, 6.182], [1.329, 5.877, 8.913], [6.549, 3.015, 1.327], [3.281, 9.702, 3.657], [0.439, 3.888, 0.035], [5.342, 8.303, 3.307], [1.252, 6.182, 1.698], [3.518, 7.568, 8.848], [3.234, 5.28, 6.785], [4.857, 5.506, 4.328], [2.037, 9.877, 7.293], [7.59, 1.982, 6.634], [4.33, 2.872, 3.293], [9.794, 7.092, 7.529], [6.136, 7.596, 0.327], [0.342, 4.29, 6.97], [4.986, 3.315, 6.044], [9.998, 9.128, 5.681], [3.002, 2.647, 7.965], [9.44, 9.934, 8.027], [3.393, 8.19, 1.245], [9.145, 4.326, 2.228], [5.77, 2.705, 8.77], [4.581, 7.717, 5.995], [6.769, 5.749, 2.19], [1.468, 4.019, 3.151], [9.697, 2.857, 4.685], [0.918, 0.978, 9.966]], "Si": [[2.582, 2.741, 3.532], [8.873, 1.506, 7.816], [4.406, 7.31, 0.116], [7.016, 8.922, 9.888], [4.327, 8.998, 4.82], [5.25, 3.821, 4.443], [7.282, 6.325, 0.599], [7.097, 3.114, 9.878], [3.738, 6.289, 5.47], [8.086, 2.243, 4.952], [1.596, 5.722, 3.321], [9.273, 8.262, 1.842], [7.414, 4.143, 2.365], [2.456, 8.941, 8.804], [1.667, 10.198, 3.329], [10.116, 9.895, 9.797], [3.314, 3.556, 6.514], [5.932, 6.562, 3.494], [10.176, 5.238, 1.101], [7.698, 7.197, 4.708], [5.872, 2.235, 7.1], [0.302, 4.514, 8.716], [1.666, 7.863, 1.325], [10.206, 3.273, 3.091], [3.105, 0.92, 7.688], [8.97, 8.496, 7.008], [10.212, 5.873, 6.285], [4.223, 9.325, 2.241], [0.578, 2.921, 5.939], [0.038, 7.022, 9.203], [10.166, 2.262, 0.234], [4.131, 3.197, 9.216], [0.02, 8.121, 4.258], [5.933, 8.599, 6.732], [0.458, 10.225, 6.747], [2.577, 1.058, 0.539], [2.942, 5.969, 8.378], [5.135, 0.067, 8.872], [4.964, 2.217, 1.741]]}}, "run_times": ["melt and quenches on learned NEPs in LAMMPS, and an anneal on PET-MAD-S 1.6, 6 runs (111 to 115 atoms): 3,332 to 6,141 s each on 4 vCPUs (AMD EPYC, Intel Xeon).", "r²SCAN+rVV10 relaxation in VASP, 6 runs (111 to 115 atoms): 278 to 1,634 s each on 16 vCPUs (AMD EPYC).", "r²SCAN response to a field in VASP, 4 runs (111 to 115 atoms): 910 to 2,537 s each on 16 vCPUs (AMD EPYC).", "r²SCAN+rVV10 force constants in VASP, 4 runs (111 to 115 atoms): 465 to 769 s each on 16 vCPUs (AMD EPYC, Intel Xeon).", "r²SCAN+rVV10 elastic constants in VASP, 6 runs (111 to 115 atoms): 710 to 1,248 s each on 16 vCPUs (AMD EPYC).", "HSE06 levels in VASP, 4 runs (111 to 115 atoms): 107 to 136 s each on 16 vCPUs (AMD EPYC).", "r²SCAN optical spectrum in VASP, 4 runs (111 to 115 atoms): 243 to 466 s each on 16 vCPUs (AMD EPYC, Intel Xeon)."]}